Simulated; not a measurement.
{"formula": "MoSiP3O11", "space_group": "R-3c", "property": "magnetic ordering temperature, exchange couplings and magnons", "method": {"name": "r²SCAN+U (U = 2.7 eV on Mo) fit to collinear orders' energies, with a classical Monte Carlo", "program": "The DFT code and UppASD 6.0.2", "known_error": "On oxides and fluorides with a U it was mostly too low, and came within a quarter of the measured ordering temperature for 7 of 9 in our first test but only 1 of 11 in a second, where it gave 0.1 to 2 times the measured one, and it was far too high for a ferromagnetic iodide."}, "notes": ["These values belong to the calculated collinear order, which may well not be the real one, and another order would have others.", "The couplings are from the energies of collinear orders, with the relaxed crystal held. 11 runs were made, in cells of up to 128 atoms. The k-meshes have 9 to 16 points.", "The magnons are from linear spin-wave theory without anisotropy.", "The Curie–Weiss temperature is much rougher than an ordering temperature, and can have the wrong sign where couplings compete.", "A coupling's neighbours are the number of such pairs that an atom of its first site has, on average.", "With the same couplings, quantum spins S would have mean-field and Curie–Weiss temperatures (S + 1)/S times as large as these classical ones.", "With a U the couplings and magnons may still be too strong. Classical spins order too low, which can hide that in the temperature.", "The remaining notes are on the crystal's structure and ground state.", "The gap in r²SCAN+U may be too narrow, but a U on Mo or W can also open a gap in a crystal that is really a metal.", "r²SCAN+U can choose the wrong magnetic order, or give one to a crystal that really has none."], "caution": "The crystal's structure or ground state is in some doubt; see the notes after the results.", "structure": {"cell": {"a": 8.463, "c": 40.173}, "sites": [["Mo", "12c", 0, 0, 0.1593], ["Si", "12c", 0, 0, 0.0395], ["P", "36f", 0.0044, 0.3007, 0.214], ["O", "6b", 0, 0, 0], ["O", "18e", 0.218, 0, 0.25], ["O", "36f", 0.0438, 0.1983, 0.553], ["O", "36f", 0.0736, 0.2228, 0.8728], ["O", "36f", 0.0945, 0.2329, 0.1905]], "relaxed_in": "r²SCAN+U (U = 2.7 eV on Mo)", "starting_structure": "a measured one from the Crystallography Open Database"}, "values": {"neel_temperature_K": 2.3, "mean_field_temperature_K": 3.6, "curie_weiss_temperature_K": -3.3, "model_keeps_the_order": true, "magnon_bandwidth_meV": 0.62, "fastest_magnon_speed_km_per_s": 0.3, "slowest_magnon_speed_km_per_s": 0.24, "mean_spins_with_what_they_induce_μB": {"Mo": 3.0}, "chief_couplings": [{"pair": "Mo–Mo", "distance_Å": 4.92, "neighbours": 3, "spins": "opposed", "J_meV": -0.26}, {"pair": "Mo–Mo", "distance_Å": 7.28, "neighbours": 1, "spins": "opposed", "J_meV": -0.11}, {"pair": "Mo–Mo", "distance_Å": 7.82, "neighbours": 3, "spins": "opposed", "J_meV": 0.0}, {"pair": "Mo–Mo", "distance_Å": 8.29, "neighbours": 6, "spins": "parallel", "J_meV": 0.01}, {"pair": "Mo–Mo", "distance_Å": 8.46, "neighbours": 6, "spins": "parallel", "J_meV": 0.0}]}, "ground_state": {"method": "r²SCAN+U", "program": "dft", "energy_above_hull_meV_per_atom": 0, "magnetic_order": "antiferromagnetic", "kind_of_order_is_decided_in_this_method": false}, "notes_on_the_results": {"notes": ["They are fitted to E = −Σ J e·e over pairs of unit vectors, so a positive J favours parallel spins. There are 5 couplings, out to 8.5 Å, which take in those of longer bonds. The fit misses the energies by 0.00 meV per spin, where those energies span 0.89 meV per spin.", "All of one atom's couplings add up to: Mo +0.93 meV. In such a sum each counts as positive where it favours this order. In the model, parallel spins lie 0.89 meV per spin above this order, with the structure held.", "In the model this order is stable against every small turn, so no spiral, canting or other order lies lower.", "The remaining notes are on the crystal's structure and ground state.", "The magnetic order is undecided, since the lowest states are too close to rank with confidence.", "The gap depends on the order: in r²SCAN+U and on the same k-points, another state, with a net moment of 1.5 μB per formula unit, has a gap that is 0.11 eV narrower."]}, "run_times": {"this_property": ["r²SCAN+U single point, 11 runs (spin-polarised): from 12 s (64 atoms, 16 k-points) to 47 s (128 atoms, 9 k-points) on 16 vCPUs (AMD EPYC), summing to 5.2 min.", "UppASD, classical Heisenberg Monte Carlo temperature scan with the model's ground state and spin waves (4 spins and 38 couplings per cell, supercells of some thousands of spins): 29 s on 16 vCPUs (AMD EPYC).", "Together these used 90 vCPU-minutes."]}}